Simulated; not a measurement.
{"formula": "Na2TlGdO4", "space_group": "Fmmm", "property": "magnetic ground state among collinear orders", "method": {"name": "r²SCAN", "program": "dft", "known_error": "On compounds whose moments are Gd's in our tests, it told rightly whether a magnet has a net moment or is an antiferromagnet in 74 of 88, and gave a net moment to 14 of the 68 antiferromagnets. Its competing phases and elements may have used any of our builds. Put on one zero, their energies agreed within 0.13 meV per atom in nine of ten, but about one magnetic run in fifty ended in another state."}, "notes": ["The moments are spins alone, and a site's is that within a sphere whose radius is about 0.4 of its atom's shortest bond.", "The values with spin–orbit coupling rest on a further run, with no atom moved and the spins started along c. All the others leave it out.", "The gap in r²SCAN is typically 20 to 30% too narrow, by our tests."], "caution": "Some of these results are doubtful; see the notes after them.", "structure": {"cell": {"a": 6.724, "b": 9.683, "c": 13.542}, "sites": [["Na", "8e", 0.25, 0.25, 0], ["Na", "8i", 0, 0, 0.1141], ["Tl", "8f", 0.25, 0.25, 0.25], ["Gd", "8i", 0, 0, 0.3759], ["O", "8d", 0.25, 0, 0.25], ["O", "8g", 0.2786, 0, 0], ["O", "16m", 0, 0.2418, 0.363]], "relaxed_in": "r²SCAN", "starting_structure": "a calculated one, made by putting other elements into a structure from the Materials Project or the Crystallography Open Database and relaxing it with the learned potential PET-OMat"}, "values": {"magnetic_order": "antiferromagnetic", "kind_of_order_is_decided_in_this_method": true, "net_moment_μB_per_formula_unit": 0.0, "site_moments_μB": {"Gd": [6.83, -6.83]}, "with_spin_orbit": {"sizes_of_spin_moments_μB": {"Gd": 6.8}}, "without_it_on_the_same_k_points": {"sizes_of_spin_moments_μB": {"Gd": 6.83}}, "list_of_orders": [{"order": "spins opposed in all of the Gd–Gd pairs at 3.36 Å, all at 4.79 Å, all at 5.89 Å and none at 5.92 Å", "energy_meV_per_magnetic_atom": -2.0}, {"order": "the ground state's order (spins opposed in all of the Gd–Gd pairs at 3.36 Å, all at 4.79 Å, none at 5.89 Å and all at 5.92 Å)", "energy_meV_per_magnetic_atom": -2.0}, {"order": "spins opposed in all of the Gd–Gd pairs at 3.36 Å, half at 4.79 Å, half at 5.89 Å and half at 5.92 Å", "energy_meV_per_magnetic_atom": -1.9}, {"order": "spins opposed in all of the Gd–Gd pairs at 3.36 Å, none at 4.79 Å, all at 5.89 Å and all at 5.92 Å", "energy_meV_per_magnetic_atom": -1.8}, {"order": "parallel spins", "energy_meV_per_magnetic_atom": 0}]}, "ground_state": {"method": "r²SCAN", "program": "dft", "energy_above_hull_meV_per_atom": 28}, "notes_on_the_results": {"notes": ["By their coarse meshes of k-points, the list's energies can be several meV off.", "Spins are opposed in all of the Gd–Gd pairs at 3.36 Å and in all at 4.79 Å. The spins form alternating (001) layers, 3.4 Å apart. The pairs that O bridges at over 140° are Gd–O–Gd at 4.79 Å (180°), all opposed.", "This is the lowest state found from ten collinear starts. The list's distances and energies, per Gd, are from rougher runs with fewer k-points, on the structure relaxed from parallel spins. With the full k-points, and relaxed only where that promised a gain, this state lies 2.0 meV per Gd below parallel spins. Relaxing this order promised next to no gain, so its structure is the one to which the parallel start relaxed. The list leaves out further states, from −1.7 up."]}}